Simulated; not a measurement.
{"material": "amorphous Sn₇₃Ge₁₅Zn₁₂ oxide", "family": "amorphous oxide semiconductors", "design": {"base": "Sn", "second": "Zn", "second_percent": 12, "third": "Ge", "third_percent": 15, "fourth": null, "fourth_percent": 0}, "nominal_atomic_percent": {"Ge": 5.21, "O": 65.28, "Sn": 25.35, "Zn": 4.17}, "method": "One cell of this glass, which learned potentials quenched from the melt and DFT then relaxed. One cell's values scatter about the glass's. Springs kept the hot anions from pairing. So fast a quench leaves more disorder than a real glass has, and the composition may really crystallise or unmix. VASP then calculated the cells in r²SCAN+rVV10 at one k-point, without spin. A cell counts as relaxed if no force is over 0.15 eV/Å. A learned potential proposes how the ions follow a strain or a field, and directions in which it slides are pinned. That can leave one cell's modulus a fifth too high. The moduli are Voigt's averages, an upper bound. Neighbours are counted within 1.32 times the cation's usual distance to its three nearest anions, and their means are over the cations. The mean bond length averages each kind of bond's median. The formation energy is from the elements' crystals and molecules, whose runs had their own cutoff and k-meshes, with no correction. The electrons' responses are plain r²SCAN's. ε∞ is from our DFT code, by perturbation theory on a 3×3×3 mesh, with the cells as VASP had relaxed them. The ions' part of κ is VASP's, with Born charges from a finite field at one k-point. The spectrum is VASP's, of independent electrons on a 3×3×3 mesh, with the empty bands raised by HSE06's shift. Tauc's line is fitted where α is 30,000 to 200,000 per cm, and no gap is given where it ends well below the cells' lowest transitions. The index is at 633 nm, from our DFT code's ε∞, with that spectrum's dispersion.", "check_against_measurements": {"summary": "Against measurements on dense films and bulk glasses of oxides and oxynitrides, this method's mean error, and its root-mean-square error in a change, were: density 1% low and 5% (45 cases); Young's modulus 18% low and 21% (29 cases); index 1% high and 3% (34 cases); dielectric constant κ 3% low and 37% (76 cases); Tauc gap 13% low and 23% (31 cases, and 1 with no value). Over amorphous materials of all sorts, they were 1% high and 2% for 50 bond lengths, and 1% high and 13% for 53 coordination numbers. No formation energy or thermal conductivity was compared. Those cases had ε∞ from VASP's finite field at one k-point, so the index and κ with our DFT code's ε∞ haven't been compared with measurements.", "properties": {"density": {"bar": "met", "least_change_taken_as_resolved": "12%"}, "Young's modulus": {"bar": "missed, with an error in a change of 21% (23% among films), against a bar of 11% and 64% for predicting no change", "least_change_taken_as_resolved": "26%"}, "refractive index": {"bar": "missed, with an error in a change of 4.1% among films, against a bar of 3.5% and 19% for predicting no change", "least_change_taken_as_resolved": "7%"}, "dielectric constant κ": {"bar": "missed, with an error in a change of 37% (45% among films), against a bar of 15% and 90% for predicting no change", "least_change_taken_as_resolved": "57%"}, "mean bond length": {"bar": "missed, with an error in a change of 2.7% among films, against a bar of 2% and 22% for predicting no change", "least_change_taken_as_resolved": "4%"}, "mean coordination number": {"bar": "missed, with an error in a change of 13% (15% among films), against a bar of 10% and 69% for predicting no change", "least_change_taken_as_resolved": "17%"}}}, "atoms_in_the_cell": {"Ge": 5, "O": 64, "Sn": 25, "Zn": 4}, "density_g_per_cm3": 6.304, "mean_coordination": 5.5, "mean_bond_length_angstrom": 2.029, "formation_energy_ev_per_atom": -1.704, "static_dielectric_constant": 17.121, "refractive_index": 2.126, "electronic_dielectric_constant": 4.285, "hse06_gap_between_levels_at_gamma_ev": 2.227, "failures": ["It gave no elastic constants. They came out unstable, which this method's noise can cause."], "structure_from_the_learned_potential": {"cubic_cell_side_angstrom": 10.706, "positions_angstrom": {"Ge": [[2.105, 5.393, 7.393], [3.836, 10.596, 2.373], [9.962, 5.362, 2.832], [0.608, 8.152, 7.266], [4.063, 6.894, 5.09]], "O": [[0.32, 1.708, 2.989], [4.553, 9.408, 6.45], [8.159, 7.909, 5.632], [2.822, 4.071, 6.445], [7.434, 10.384, 7.512], [3.693, 5.939, 3.682], [1.745, 7.09, 8.197], [5.544, 4.387, 8.074], [9.105, 5.46, 4.423], [3.181, 5.206, 9.072], [2.09, 9.406, 7.107], [2.531, 0.948, 1.703], [6.448, 8.622, 1.305], [8.116, 7.942, 3.151], [8.24, 8.662, 9.896], [4.044, 7.885, 9.325], [1.83, 3.467, 0.299], [3.623, 8.934, 2.05], [3.211, 3.155, 3.631], [6.794, 10.232, 4.393], [5.789, 6.381, 10.441], [0.869, 4.715, 2.453], [7.943, 1.229, 2.211], [5.442, 10.094, 9.545], [5.639, 7.658, 4.871], [9.925, 6.842, 7.402], [9.092, 6.021, 1.483], [8.289, 4.716, 6.989], [8.176, 5.729, 9.687], [9.597, 0.474, 4.946], [0.974, 8.891, 1.127], [9.506, 9.908, 2.623], [5.931, 2.744, 3.159], [0.354, 6.717, 10.322], [3.772, 6.427, 6.745], [5.155, 2.073, 10.085], [7.346, 2.503, 7.974], [9.723, 3.469, 10.057], [7.577, 2.398, 5.126], [10.528, 8.948, 8.693], [2.033, 1.124, 5.919], [6.023, 5.046, 5.078], [1.356, 9.741, 3.59], [0.181, 7.091, 3.32], [0.123, 8.992, 5.792], [4.491, 0.91, 7.778], [7.956, 0.861, 10.112], [10.458, 1.247, 8.155], [3.978, 0.228, 4.108], [6.413, 5.57, 2.609], [2.419, 9.894, 9.77], [4.446, 3.816, 1.177], [5.428, 0.374, 1.78], [0.617, 4.316, 8.013], [2.569, 2.354, 8.771], [2.517, 6.721, 1.045], [10.348, 3.117, 5.415], [1.122, 5.959, 5.951], [5.072, 2.531, 5.751], [2.769, 8.001, 4.639], [10.683, 1.196, 0.33], [9.183, 3.56, 2.452], [6.31, 7.711, 7.975], [7.266, 3.481, 0.47]], "Sn": [[10.111, 5.022, 6.32], [3.767, 9.734, 8.339], [6.581, 9.05, 6.24], [6.648, 3.637, 6.431], [9.737, 8.603, 4.211], [4.813, 4.351, 3.393], [5.844, 2.261, 1.269], [8.919, 2.19, 0.67], [6.253, 8.369, 10.073], [1.992, 8.01, 10.215], [6.382, 0.979, 8.741], [0.59, 10.676, 1.884], [3.436, 2.307, 6.823], [2.006, 7.856, 2.663], [3.743, 3.525, 10.002], [7.403, 9.828, 2.485], [1.818, 2.88, 2.357], [7.25, 6.52, 4.289], [4.962, 6.244, 8.429], [0.658, 2.622, 9.347], [7.289, 5.519, 0.807], [9.445, 7.207, 9.317], [9.079, 2.17, 3.9], [2.672, 9.917, 5.248], [0.06, 1.32, 6.234]], "Zn": [[9.053, 10.302, 8.907], [8.235, 4.0, 8.85], [1.188, 5.35, 0.592], [5.916, 1.256, 4.532]]}}, "structure_relaxed_by_dft": {"cubic_cell_side_angstrom": 10.674, "positions_angstrom": {"Ge": [[2.091, 5.389, 7.369], [3.834, 10.554, 2.363], [9.946, 5.372, 2.819], [0.595, 8.137, 7.251], [4.056, 6.866, 5.078]], "O": [[0.309, 1.706, 2.953], [4.539, 9.37, 6.44], [8.145, 7.885, 5.623], [2.821, 4.078, 6.411], [7.43, 10.351, 7.489], [3.665, 5.925, 3.657], [1.746, 7.08, 8.17], [5.479, 4.337, 8.08], [9.077, 5.43, 4.411], [3.148, 5.2, 9.062], [2.072, 9.411, 7.096], [2.537, 0.946, 1.692], [6.402, 8.554, 1.309], [8.097, 7.917, 3.135], [8.203, 8.648, 9.887], [4.032, 7.872, 9.302], [1.845, 3.427, 0.296], [3.619, 8.887, 2.051], [3.198, 3.138, 3.652], [6.773, 10.193, 4.373], [5.741, 6.339, 10.413], [0.883, 4.707, 2.445], [7.908, 1.235, 2.197], [5.43, 10.065, 9.517], [5.624, 7.641, 4.846], [9.885, 6.83, 7.394], [9.06, 6.021, 1.472], [8.241, 4.726, 6.968], [8.133, 5.729, 9.658], [9.544, 0.44, 4.892], [0.978, 8.843, 1.129], [9.468, 9.881, 2.559], [5.919, 2.733, 3.149], [0.36, 6.682, 10.294], [3.764, 6.406, 6.733], [5.141, 2.047, 10.057], [7.337, 2.499, 7.949], [9.716, 3.476, 10.03], [7.558, 2.39, 5.12], [10.505, 8.933, 8.696], [2.005, 1.127, 5.873], [5.988, 5.043, 5.079], [1.336, 9.713, 3.587], [0.174, 7.076, 3.322], [0.108, 9.009, 5.794], [4.487, 0.921, 7.732], [7.93, 0.876, 10.098], [10.411, 1.218, 8.134], [3.975, 0.225, 4.099], [6.394, 5.554, 2.614], [2.413, 9.886, 9.768], [4.443, 3.805, 1.174], [5.431, 0.357, 1.772], [0.61, 4.287, 7.976], [2.568, 2.344, 8.723], [2.542, 6.684, 1.037], [10.306, 3.081, 5.414], [1.107, 5.956, 5.922], [5.05, 2.539, 5.713], [2.756, 7.973, 4.637], [10.656, 1.177, 0.296], [9.161, 3.563, 2.43], [6.299, 7.666, 7.949], [7.251, 3.486, 0.456]], "Sn": [[10.074, 5.006, 6.305], [3.746, 9.732, 8.322], [6.563, 9.02, 6.226], [6.619, 3.627, 6.419], [9.714, 8.627, 4.187], [4.795, 4.337, 3.372], [5.854, 2.247, 1.26], [8.914, 2.204, 0.679], [6.217, 8.332, 10.038], [1.994, 7.985, 10.186], [6.373, 0.974, 8.707], [0.599, 10.637, 1.86], [3.411, 2.304, 6.77], [2.015, 7.794, 2.663], [3.756, 3.512, 9.95], [7.36, 9.789, 2.463], [1.824, 2.871, 2.355], [7.239, 6.501, 4.286], [4.937, 6.216, 8.415], [0.665, 2.592, 9.32], [7.259, 5.513, 0.81], [9.415, 7.196, 9.313], [9.044, 2.173, 3.88], [2.663, 9.886, 5.235], [0.029, 1.263, 6.209]], "Zn": [[9.053, 10.293, 8.917], [8.217, 3.992, 8.831], [1.217, 5.31, 0.565], [5.898, 1.247, 4.518]]}}, "run_times": ["r²SCAN response to a field in our DFT code, 4 runs (98 to 101 atoms): 27 to 34 s each on one H100."]}